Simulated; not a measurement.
{"formula": "Hf2TeS6", "space_group": "C2/m", "property": "spin–orbit splittings at the band edges", "method": {"name": "r²SCAN with spin–orbit coupling", "program": "dft", "known_error": "In our tests on 11 semiconductors with no atom heavier than tellurium, r²SCAN's split-off energies were typically 5% under the measured ones (in Carrier and Wei, arXiv:cond-mat/0403409), while its gaps are usually too narrow, and its spin splittings have had only one test against measurement (Sakano et al., arXiv:1205.3005)."}, "notes": ["The bands, and so the gap, were made self-consistent with spin–orbit coupling, with no atom moved.", "The crystal has an inversion, which with time reversal keeps every level twofold, so no band's spins are split.", "Coordinates of k are in the reciprocal axes of the conventional cell.", "The remaining notes are on the crystal's structure and ground state.", "The gap in r²SCAN+rVV10 is typically 20 to 30% too narrow, by our tests."], "values": {"r²SCAN_gap_without_the_coupling_eV": 1.37, "r²SCAN_gap_with_the_coupling_eV": 1.36, "valence_top_at": "near k = (0, 0.08, 0.5)", "conduction_bottom_at": "near k = (0.67, 0, 0)", "valence_spin_splitting_meV": 0, "valence_spin_splitting_coefficient_α_eV_Å": 0, "conduction_spin_splitting_meV": 0, "conduction_spin_splitting_coefficient_α_eV_Å": 0}, "structure": {"cell": {"a": 16.123, "b": 3.676, "c": 7.354, "beta": 102.36}, "sites": [["Hf", "4i", 0.3307, 0, 0.6625], ["Te", "2a", 0, 0, 0], ["S", "4i", 0.1673, 0, 0.0951], ["S", "4i", 0.1698, 0, 0.5785], ["S", "4i", 0.4932, 0, 0.7389]], "relaxed_in": "r²SCAN+rVV10", "starting_structure": "a calculated one from the Alexandria database"}, "ground_state": {"method": "r²SCAN+rVV10", "program": "dft", "energy_above_hull_meV_per_atom": 71, "magnetic_order": "none"}, "notes_on_the_results": {"notes": ["Without the coupling, neither edge is a threefold level that lies clear of the other bands, so no split-off energy is given."]}, "run_times": {"this_property": ["r²SCAN single point, 2 runs (9 atoms): 9 s (36 k-points) and 13 s (200 k-points) on 4 vCPUs (AMD EPYC).", "r²SCAN single point with band energies, 3 runs (9 atoms, 36 k-points): from 11 s (bands at 25 k-points) to 22 s (bands at 110 k-points) on 4 vCPUs (AMD EPYC), summing to 48 s.", "r²SCAN+SOC single point with band energies (9 atoms, 36 k-points, with a search for the band edges over many further k-points): 12 s on 16 vCPUs (AMD EPYC).", "Together these used 7.9 vCPU-minutes."]}}